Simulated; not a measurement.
{"formula": "CaAuInAl", "space_group": "Amm2", "property": "electric field gradients and quadrupole couplings", "method": {"name": "r²SCAN", "program": "dft", "known_error": "These runs use's own PAW data, which differ from the ground state's."}, "notes": ["The gradients are for atoms at rest. Vzz is the tensor's principal value of largest size. A coupling is the size of eQVzz/h, for the isotope's tabulated quadrupole moment Q (Stone, IAEA, INDC(NDS)-0833, 2021). A site's number counts its element's sites in the structure's order.", "Spin–orbit coupling is left out, which can move the gradients at and beside Au and In. In our tests it moved some heavy elements' by next to nothing, and Bi's in Bi₂Se₃ by over half."], "caution": "Some of these results are doubtful; see the notes after them.", "structure": {"cell": {"a": 7.308, "b": 4.467, "c": 10.647}, "sites": [["Ca", "2a", 0, 0, 0], ["Ca", "2b", 0.5, 0, 0.1466], ["Au", "2a", 0, 0, 0.274], ["Au", "2b", 0.5, 0, 0.8467], ["In", "4c", 0.2978, 0, 0.445], ["Al", "4c", 0.1905, 0, 0.7195]], "relaxed_in": "r²SCAN", "starting_structure": "a calculated one from the Open Quantum Materials Database"}, "values": {"sites": {"Ca1": {"Vzz_1e21_V_per_m2": -2.38, "asymmetry": 0.81, "isotope": "43Ca", "quadrupole_coupling_size_MHz": 2.35, "highest_NQR_line_MHz": 0.468}, "Ca2": {"Vzz_1e21_V_per_m2": 2.67, "asymmetry": 0.29, "isotope": "43Ca", "quadrupole_coupling_size_MHz": 2.63, "highest_NQR_line_MHz": 0.559}, "Au1": {"Vzz_1e21_V_per_m2": -13.0, "asymmetry": 0.12, "Vzz_axis": "along b", "isotope": "197Au", "quadrupole_coupling_size_MHz": 172, "highest_NQR_line_MHz": 86.3}, "Au2": {"Vzz_1e21_V_per_m2": -2.82, "asymmetry": 0.79, "Vzz_axis": "along c", "isotope": "197Au", "quadrupole_coupling_size_MHz": 37.3, "highest_NQR_line_MHz": 20.5}, "In": {"Vzz_1e21_V_per_m2": -3.97, "asymmetry": 0.81, "isotope": "115In", "quadrupole_coupling_size_MHz": 74.1, "highest_NQR_line_MHz": 11.7}, "Al": {"Vzz_1e21_V_per_m2": 1.81, "asymmetry": 0.5, "isotope": "27Al", "quadrupole_coupling_size_MHz": 6.4, "highest_NQR_line_MHz": 1.84}}}, "ground_state": {"method": "r²SCAN", "program": "dft", "energy_above_hull_meV_per_atom": 37, "magnetic_order": "none"}, "notes_on_the_results": {"notes": ["By Löwdin's projections in the DFT code, Au1's d orbitals hold 9.55 electrons, and dxy + dx²−y² − (dxz + dyz)/2 − dz² is +0.03, with z along the axis of Vzz; Au2's d orbitals hold 9.58 electrons, and dxy + dx²−y² − (dxz + dyz)/2 − dz² is −0.01, with z along the axis of Vzz. These counts move charge from anions to cations, so they compare only between sites with like neighbours, and to about 0.03 electron. A positive imbalance makes Vzz more positive, but uneven p orbitals, which aren't counted, often outweigh it.", "The gradient at Au1 and Au2 is less sure than the known error says. Those of linear gold(I) were 11 to 38% too small, and those of square-planar gold(III) up to 1.9 mm/s off, most of all where the measured one is near zero.", "At Ca1, Ca2, In and Al, a coarser mesh of k-points may change the gradient by up to a quarter, or by 0.04 × 10²¹ V/m² where it is small.", "Where the asymmetry is near 1, Vzz's sign and axis say little."]}, "run_times": {"this_property": ["r²SCAN single point with electric field gradients (8 atoms, 2,240 k-points): 2.3 min on 4 vCPUs (Intel Xeon).", "r²SCAN single point with electric field gradients on a coarser k-mesh as a check (8 atoms, 1,080 k-points): 46 s on 4 vCPUs (Intel Xeon).", "r²SCAN single point (8 atoms, 540 k-points): 49 s on 4 vCPUs (Intel Xeon).", "Together these used 16 vCPU-minutes."]}}